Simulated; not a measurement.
{"formula": "Ba2SrAs4", "space_group": "Fdd2", "property": "surface energy and band edges", "of": {"face": "(1 0 1)", "terminations": ["2 As, with Sr at 0.43 Å beneath it as cut", "As, with As at 0.17 Å and 2 Ba at 0.55 Å beneath it as cut"]}, "method": {"name": "r²SCAN+rVV10 on a slab, with HSE06 for the band edges that are marked so", "program": "dft", "known_error": "In our tests on ten faces, ionisation energies were on average 0.4 eV off in HSE06 and 0.8 in r²SCAN, and up to 1.1 and 1.7 too low (MgO), and seven faces' affinities 0.3 and 0.4 eV off on average, and up to 0.9 and 1.2; the surface energy is untested."}, "notes": ["The band edges given are the crystal's own.", "Broken As–As bonds may be left dangling, and a face that rebonds can have a far lower energy and other band edges.", "The surface stress is rough: in our test on one face of a metal, it went from 0.8 to 1.9 N/m with the mesh and the thickness.", "The cut breaks 9.0 Ba–As (3.32 to 3.42 Å), 6.4 Sr–As (3.14 to 3.31 Å) and 1.3 As–As (2.47 Å) bonds per nm², for the two new faces together.", "The slab's two sides differ, so its energy and stress are their means, and any pair of numbers is in the order of the terminations.", "The slab is bare and stoichiometric. A learned potential (PET-OMat) chose its cut and starting positions, from which r²SCAN+rVV10 relaxed it, with its middle held. A reconstruction may have been missed."], "caution": "Some of these results are doubtful; see the notes after them.", "structure": {"cell": {"a": 15.409, "b": 18.753, "c": 6.078}, "sites": [["Ba", "16b", -0.0008, 0.168, 0], ["Sr", "8a", 0, 0, 0.5172], ["As", "16b", 0.0819, 0, 0.0145], ["As", "16b", 0.0943, 0.3287, 0.9967]], "relaxed_in": "r²SCAN+rVV10", "starting_structure": "a calculated one, made by putting other elements into a structure from the Materials Project or the Crystallography Open Database and relaxing it with the learned potential PET-OMat", "slab": {"atoms": 84, "thickness_A": 17.0, "surface_cell": {"a": 8.28, "b": 18.75, "gamma": 90.0}}}, "values": {"mean_surface_energy_J_per_m2": 0.72, "ionisation_energy_eV": [3.93, 3.46], "electron_affinity_eV": [3.14, 2.66], "ionisation_energy_hse06_eV": [4.15, 3.55], "electron_affinity_hse06_eV": [2.97, 2.37], "work_function_eV": [3.72, 3.24], "mean_tensile_surface_stress_averaged_over_directions_N_per_m": 0.6, "outer_atoms_move_out_from_slab_middle_A": [{"As": {"least": -0.17, "greatest": 0.1}}, {"As": -0.11}]}, "ground_state": {"method": "r²SCAN+rVV10", "program": "dft", "energy_above_hull_meV_per_atom": 7, "magnetic_order": "none"}, "notes_on_the_results": {"notes": ["The slab has no gap, because its faces have states of their own or charge passes between them. Moments or a larger reconstruction could open a gap and lower the energy.", "HSE06 was run on a mesh that is coarse for a slab with no gap, so its band edges are less sure.", "Another cut of this face, which the learned potential puts about as low or lower, wasn't calculated to the end or failed a check.", "The remaining notes are on the crystal's structure and ground state.", "At its size, the gap in r²SCAN+rVV10 is typically 20 to 40% too narrow, by our tests, and can be under half the real one."]}, "run_times": {"this_property": ["The learned potential PET-OMat, first guess at the structure, which DFT may not use (14 atoms): 7 s on 4 vCPUs (Intel Xeon).", "The learned potential PET-OMat, screening and relaxations of candidate slabs, 3 runs (at most 128 atoms): from 38 s (1 face) to 4.8 min (15 faces) on 16 vCPUs (AMD EPYC), summing to 7.3 min.", "r²SCAN+rVV10 relaxation in a fixed cell, 2 runs (28 atoms, 12 k-points, cell with vacuum): 2.0 min (5 steps) and 2.9 min (6 steps) on 4 vCPUs (Intel Xeon).", "r²SCAN+rVV10 relaxation in a fixed cell, 5 runs (cell with vacuum): from 67 s (42 atoms, 12 k-points, 4 steps) to 5.6 min (84 atoms, 10 k-points, 6 steps) on 16 vCPUs (Intel Xeon), summing to 13 min.", "r²SCAN+rVV10 single point, 11 runs: from 15 s (28 atoms, 15 k-points, cell with vacuum) to 4.6 min (84 atoms, 21 k-points, cell with vacuum) on 16 vCPUs, summing to 24 min.", "r²SCAN+rVV10 single point, 5 runs: from 24 s (14 atoms, 75 k-points) to 78 s (28 atoms, 20 k-points, cell with vacuum) on 4 vCPUs, summing to 4.6 min.", "r²SCAN+rVV10 single point with band energies, 2 runs (42 atoms, cell with vacuum): 2.3 min (15 k-points, bands at 17 k-points) and 4.4 min (20 k-points, bands at 20 k-points) on 16 vCPUs (Intel Xeon).", "r²SCAN+rVV10 single point with band energies, 2 runs (14 atoms, bands at 1 k-point): 23 s (45 k-points) and 31 s (75 k-points) on 4 vCPUs (Intel Xeon).", "HSE06 single point with band energies (14 atoms, 45 k-points, bands at 2 k-points): 89 s on 16 vCPUs (Intel Xeon).", "HSE06 single point, 3 runs (6 k-points, cell with vacuum): from 96 s (28 atoms) to 13 min (56 atoms) on 16 vCPUs (Intel Xeon), summing to 17 min.", "Together these used 19 vCPU-hours.", "These runs were for 4 cuts of its faces together."]}}